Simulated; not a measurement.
{"series": "Ions by the loss of X from NH2X, in the gas", "what_changes": "the ligand X", "about": "These values are gathered from the members' own records, and the series may have further members that aren't given here. A pair of members is compared in the methods that have both. The methods disagree on it if two put it in opposite orders, each by more than any stated margin, and it's otherwise too close to tell if one is within that margin. Signs are counted likewise. A percentage is null where the mean size is within the margin. Agreement between methods doesn't show that they're right.", "quantities": [{"quantity": "the threshold at 0 K of dissociative attachment, with the electron on what is lost, in eV", "methods_and_checks": ["A threshold is the least energy that an electron has to bring for the parts at rest, with no barrier or resonance calculated, and a negative one means that the step gives out energy. Single points in PySCF, in a triple-zeta basis with diffuse functions (quadruple zeta for CCSD(T)), on ωB97X-D3(BJ) structures, with a shared spin–orbit shift and, unless the value is vertical, zero-point energy. A member may never have been made. Each ion has the lowest form that any start reached. Other isomers weren't searched for, and may lie lower. Thresholds of attachment aren't checked against measurements."], "members": [{"member": "e⁻ + NH3 → NH2 + H⁻ (X = H)", "ωB97M-V": 3.78, "PBE0-D3(BJ)": 3.83, "r²SCAN-D4": 3.68, "B2GP-PLYP-D3(BJ)": 3.94, "CCSD(T)": 3.81}, {"member": "e⁻ + NH2Cl → NH2 + Cl⁻ (X = Cl)", "ωB97M-V": -0.97, "PBE0-D3(BJ)": -0.96, "r²SCAN-D4": -1.12, "B2GP-PLYP-D3(BJ)": -1.07, "CCSD(T)": -1.01}, {"member": "e⁻ + NH2Br → NH2 + Br⁻ (X = Br)", "ωB97M-V": -1.13, "PBE0-D3(BJ)": -1.13, "r²SCAN-D4": -1.27, "B2GP-PLYP-D3(BJ)": -1.2, "CCSD(T)": -1.15}, {"member": "e⁻ + NH2I → NH2 + I⁻ (X = I)", "ωB97M-V": -1.17, "PBE0-D3(BJ)": -1.17, "r²SCAN-D4": -1.3, "B2GP-PLYP-D3(BJ)": -1.18, "CCSD(T)": -1.14}], "agreement": {"margin": 0.05, "all methods": {"on_each_member's_sign": {"agree": 4, "disagree": 0}, "on_each_pair's_order": {"agree": 5, "disagree": 0, "too_close_to_tell": 1}}, "PBE0-D3(BJ) against ωB97M-V": {"on_each_member's_sign": {"agree": 4, "disagree": 0}, "on_each_pair's_order": {"agree": 5, "disagree": 0, "too_close_to_tell": 1}, "mean_difference": 0.015, "mean_absolute_difference_as_percent_of_the_mean_size": 0.9, "mean_absolute_difference_in_changes_between_members_as_percent_of_their_mean_size": 1.1}, "r²SCAN-D4 against ωB97M-V": {"on_each_member's_sign": {"agree": 4, "disagree": 0}, "on_each_pair's_order": {"agree": 5, "disagree": 0, "too_close_to_tell": 1}, "mean_difference": -0.13, "mean_absolute_difference_as_percent_of_the_mean_size": 7.4, "mean_absolute_difference_in_changes_between_members_as_percent_of_their_mean_size": 1.1}, "B2GP-PLYP-D3(BJ) against ωB97M-V": {"on_each_member's_sign": {"agree": 4, "disagree": 0}, "on_each_pair's_order": {"agree": 5, "disagree": 0, "too_close_to_tell": 1}, "mean_difference": -0.005, "mean_absolute_difference_as_percent_of_the_mean_size": 4.8, "mean_absolute_difference_in_changes_between_members_as_percent_of_their_mean_size": 5.6}, "CCSD(T) against ωB97M-V": {"on_each_member's_sign": {"agree": 4, "disagree": 0}, "on_each_pair's_order": {"agree": 5, "disagree": 0, "too_close_to_tell": 1}, "mean_difference": 0.0, "mean_absolute_difference_as_percent_of_the_mean_size": 1.7, "mean_absolute_difference_in_changes_between_members_as_percent_of_their_mean_size": 1.7}}}, {"quantity": "the threshold at 0 K of dissociative ionisation, in eV", "methods_and_checks": ["A threshold is the least energy that an electron has to bring for the parts at rest, with no barrier or resonance calculated, and a negative one means that the step gives out energy. Single points in PySCF, in a triple-zeta basis with diffuse functions (quadruple zeta for CCSD(T)), on ωB97X-D3(BJ) structures, with a shared spin–orbit shift and, unless the value is vertical, zero-point energy. A member may never have been made. Each ion has the lowest form that any start reached. Other isomers weren't searched for, and may lie lower. The check that follows covers only the members that are marked as within it. On 16 measured thresholds of dissociative ionisation (of halomethanes, three hydrides and three carbonyls), ωB97M-V is off by a mean of 0.25 eV (2.1%), which passes the limit of 3% that was set beforehand, as do its trends."], "members": [{"member": "e⁻ + NH3 → NH2⁺ + H + 2 e⁻ (X = H)", "note": "It's within the check.", "ωB97M-V": 15.65, "PBE0-D3(BJ)": 15.51, "r²SCAN-D4": 15.44, "B2GP-PLYP-D3(BJ)": 15.53, "CCSD(T)": 15.66}, {"member": "e⁻ + NH2Cl → NH2⁺ + Cl + 2 e⁻ (X = Cl)", "ωB97M-V": 13.72, "PBE0-D3(BJ)": 13.66, "r²SCAN-D4": 13.53, "B2GP-PLYP-D3(BJ)": 13.52, "CCSD(T)": 13.64}, {"member": "e⁻ + NH2Br → NH2⁺ + Br + 2 e⁻ (X = Br)", "ωB97M-V": 13.21, "PBE0-D3(BJ)": 13.23, "r²SCAN-D4": 13.14, "B2GP-PLYP-D3(BJ)": 13.11, "CCSD(T)": 13.23}, {"member": "e⁻ + NH2I → NH2⁺ + I + 2 e⁻ (X = I)", "ωB97M-V": 12.87, "PBE0-D3(BJ)": 12.9, "r²SCAN-D4": 12.79, "B2GP-PLYP-D3(BJ)": 12.81, "CCSD(T)": 12.92}], "agreement": {"margin": 0.05, "all methods": {"on_each_member's_sign": {"agree": 4, "disagree": 0}, "on_each_pair's_order": {"agree": 6, "disagree": 0}}, "PBE0-D3(BJ) against ωB97M-V": {"on_each_member's_sign": {"agree": 4, "disagree": 0}, "on_each_pair's_order": {"agree": 6, "disagree": 0}, "mean_difference": -0.0375, "mean_absolute_difference_as_percent_of_the_mean_size": 0.5, "mean_absolute_difference_in_changes_between_members_as_percent_of_their_mean_size": 6.7}, "r²SCAN-D4 against ωB97M-V": {"on_each_member's_sign": {"agree": 4, "disagree": 0}, "on_each_pair's_order": {"agree": 6, "disagree": 0}, "mean_difference": -0.138, "mean_absolute_difference_as_percent_of_the_mean_size": 1.0, "mean_absolute_difference_in_changes_between_members_as_percent_of_their_mean_size": 6.0}, "B2GP-PLYP-D3(BJ) against ωB97M-V": {"on_each_member's_sign": {"agree": 4, "disagree": 0}, "on_each_pair's_order": {"agree": 6, "disagree": 0}, "mean_difference": -0.12, "mean_absolute_difference_as_percent_of_the_mean_size": 0.9, "mean_absolute_difference_in_changes_between_members_as_percent_of_their_mean_size": 5.0}, "CCSD(T) against ωB97M-V": {"on_each_member's_sign": {"agree": 4, "disagree": 0}, "on_each_pair's_order": {"agree": 6, "disagree": 0}, "mean_difference": 0.0, "mean_absolute_difference_as_percent_of_the_mean_size": 0.3, "mean_absolute_difference_in_changes_between_members_as_percent_of_their_mean_size": 4.5}}}, {"quantity": "the threshold at 0 K of dissociative attachment, with the electron on what remains, in eV", "methods_and_checks": ["A threshold is the least energy that an electron has to bring for the parts at rest, with no barrier or resonance calculated, and a negative one means that the step gives out energy. Single points in PySCF, in a triple-zeta basis with diffuse functions (quadruple zeta for CCSD(T)), on ωB97X-D3(BJ) structures, with a shared spin–orbit shift and, unless the value is vertical, zero-point energy. A member may never have been made. Each ion has the lowest form that any start reached. Other isomers weren't searched for, and may lie lower. Thresholds of attachment aren't checked against measurements."], "members": [{"member": "e⁻ + NH3 → NH2⁻ + H (X = H)", "ωB97M-V": 3.87, "PBE0-D3(BJ)": 3.87, "r²SCAN-D4": 3.83, "B2GP-PLYP-D3(BJ)": 3.81, "CCSD(T)": 3.81}, {"member": "e⁻ + NH2Cl → NH2⁻ + Cl (X = Cl)", "ωB97M-V": 1.94, "PBE0-D3(BJ)": 2.02, "r²SCAN-D4": 1.92, "B2GP-PLYP-D3(BJ)": 1.79, "CCSD(T)": 1.79}, {"member": "e⁻ + NH2Br → NH2⁻ + Br (X = Br)", "ωB97M-V": 1.43, "PBE0-D3(BJ)": 1.59, "r²SCAN-D4": 1.52, "B2GP-PLYP-D3(BJ)": 1.39, "CCSD(T)": 1.39}, {"member": "e⁻ + NH2I → NH2⁻ + I (X = I)", "ωB97M-V": 1.09, "PBE0-D3(BJ)": 1.26, "r²SCAN-D4": 1.17, "B2GP-PLYP-D3(BJ)": 1.08, "CCSD(T)": 1.07}], "agreement": {"margin": 0.05, "all methods": {"on_each_member's_sign": {"agree": 4, "disagree": 0}, "on_each_pair's_order": {"agree": 6, "disagree": 0}}, "PBE0-D3(BJ) against ωB97M-V": {"on_each_member's_sign": {"agree": 4, "disagree": 0}, "on_each_pair's_order": {"agree": 6, "disagree": 0}, "mean_difference": 0.103, "mean_absolute_difference_as_percent_of_the_mean_size": 4.9, "mean_absolute_difference_in_changes_between_members_as_percent_of_their_mean_size": 6.7}, "r²SCAN-D4 against ωB97M-V": {"on_each_member's_sign": {"agree": 4, "disagree": 0}, "on_each_pair's_order": {"agree": 6, "disagree": 0}, "mean_difference": 0.0275, "mean_absolute_difference_as_percent_of_the_mean_size": 2.8, "mean_absolute_difference_in_changes_between_members_as_percent_of_their_mean_size": 5.5}, "B2GP-PLYP-D3(BJ) against ωB97M-V": {"on_each_member's_sign": {"agree": 4, "disagree": 0}, "on_each_pair's_order": {"agree": 6, "disagree": 0}, "mean_difference": -0.065, "mean_absolute_difference_as_percent_of_the_mean_size": 3.1, "mean_absolute_difference_in_changes_between_members_as_percent_of_their_mean_size": 5.0}, "CCSD(T) against ωB97M-V": {"on_each_member's_sign": {"agree": 4, "disagree": 0}, "on_each_pair's_order": {"agree": 6, "disagree": 0}, "mean_difference": -0.0675, "mean_absolute_difference_as_percent_of_the_mean_size": 3.2, "mean_absolute_difference_in_changes_between_members_as_percent_of_their_mean_size": 4.6}}}]}